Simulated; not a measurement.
{"series": "Exchange of hmds in Sn(hmds)2 with a co-reactant, in the gas", "what_changes": "the co-reactant", "about": "These values are gathered from the members' own records, and the series may have further members that aren't given here. A pair of members is compared in the methods that have both. The methods disagree on it if two put it in opposite orders, each by more than any stated margin, and it's otherwise too close to tell if one is within that margin. Signs are counted likewise. A percentage is null where the mean size is within the margin. Agreement between methods doesn't show that they're right.", "quantities": [{"quantity": "the reaction's enthalpy at 298 K, in kJ/mol", "methods_and_checks": ["Single points, in Gaussian bases, on PBE0-D3(BJ) structures, with shared vibrational and spin–orbit terms. CCSD(T) is in a triple-zeta basis, with MP2's correction to quadruple zeta. A member may never have been made. The check that follows covers only the members that are marked as within it. On 30 measured exchange enthalpies (nearly all the mean, per ligand, of replacing all of a centre's halides, methyls or hydrides with HF or water), ωB97M-V is off by a mean of 5 kJ/mol (11%), and passes the marks that were set beforehand."], "members": [{"member": "HF, which leaves F on the centre and gives H–hmds", "ωB97M-V": -78.6, "PBE0-D3(BJ)": -71.1, "r²SCAN-D4": -88.0, "ωB97M(2)": -78.4}, {"member": "NH3, which leaves NH2 on the centre and gives H–hmds", "ωB97M-V": 2.4, "PBE0-D3(BJ)": 5.7, "r²SCAN-D4": -2.5, "ωB97M(2)": 3.4}, {"member": "H2O, which leaves OH on the centre and gives H–hmds", "ωB97M-V": -29.3, "PBE0-D3(BJ)": -23.9, "r²SCAN-D4": -37.9, "ωB97M(2)": -31.7}], "agreement": {"margin": 4.0, "all methods": {"on_each_member's_sign": {"agree": 2, "disagree": 0, "too_close_to_tell": 1}, "on_each_pair's_order": {"agree": 3, "disagree": 0}}, "PBE0-D3(BJ) against ωB97M-V": {"on_each_member's_sign": {"agree": 2, "disagree": 0, "too_close_to_tell": 1}, "on_each_pair's_order": {"agree": 3, "disagree": 0}, "mean_difference": 5.4, "mean_absolute_difference_as_percent_of_the_mean_size": 14.7, "mean_absolute_difference_in_changes_between_members_as_percent_of_their_mean_size": 5.2}, "r²SCAN-D4 against ωB97M-V": {"on_each_member's_sign": {"agree": 2, "disagree": 0, "too_close_to_tell": 1}, "on_each_pair's_order": {"agree": 3, "disagree": 0}, "mean_difference": -7.63, "mean_absolute_difference_as_percent_of_the_mean_size": 20.8, "mean_absolute_difference_in_changes_between_members_as_percent_of_their_mean_size": 5.6}, "ωB97M(2) against ωB97M-V": {"on_each_member's_sign": {"agree": 2, "disagree": 0, "too_close_to_tell": 1}, "on_each_pair's_order": {"agree": 3, "disagree": 0}, "mean_difference": -0.4, "mean_absolute_difference_as_percent_of_the_mean_size": 3.3, "mean_absolute_difference_in_changes_between_members_as_percent_of_their_mean_size": 4.2}}}, {"quantity": "the saddle point's enthalpy over the separate reactants at 298 K, in kJ/mol", "methods_and_checks": ["Single points, in Gaussian bases, on PBE0-D3(BJ) structures, with shared vibrational and spin–orbit terms. CCSD(T) is in a triple-zeta basis, with MP2's correction to quadruple zeta. A member may never have been made. The check that follows covers only the members that are marked as within it. A check on 9 measured activation energies (of β-hydride elimination from alkyls of B, Al and Ga, and of the decay of SiH4, Si2H6 and GeH4) missed its marks, as only 5 gave a saddle in PBE0. With ωB97M-V added for such saddles, 9 of the same cases give one, and ωB97M-V is off by a mean of 10 kJ/mol (6.3%), and most on Si2H6, whose saddle lies under its products. Its changes between like molecules are 83% off, and too few are clear for a verdict. Any complex of the two reactants isn't calculated here. Where a Lewis acid meets a base such as NH3 or H2O, the barrier from their complex can be higher by 100 kJ/mol or more."], "members": [{"member": "HF, which leaves F on the centre and gives H–hmds", "note": "The saddle lies below the separate reactants, which first bind to each other.", "ωB97M-V": -33.7, "PBE0-D3(BJ)": -34.7, "r²SCAN-D4": -43.1, "ωB97M(2)": -27.7}, {"member": "NH3, which leaves NH2 on the centre and gives H–hmds", "ωB97M-V": 8.8, "PBE0-D3(BJ)": -0.4, "r²SCAN-D4": -6.6, "ωB97M(2)": 11.6}, {"member": "H2O, which leaves OH on the centre and gives H–hmds", "note": "The saddle lies below the separate reactants, which first bind to each other.", "ωB97M-V": -16.6, "PBE0-D3(BJ)": -21.2, "r²SCAN-D4": -31.6, "ωB97M(2)": -13.5}], "agreement": {"margin": 4.0, "all methods": {"on_each_member's_sign": {"agree": 2, "disagree": 1}, "on_each_pair's_order": {"agree": 3, "disagree": 0}}, "PBE0-D3(BJ) against ωB97M-V": {"on_each_member's_sign": {"agree": 2, "disagree": 0, "too_close_to_tell": 1}, "on_each_pair's_order": {"agree": 3, "disagree": 0}, "mean_difference": -4.93, "mean_absolute_difference_as_percent_of_the_mean_size": 25.0, "mean_absolute_difference_in_changes_between_members_as_percent_of_their_mean_size": 19.3}, "r²SCAN-D4 against ωB97M-V": {"on_each_member's_sign": {"agree": 2, "disagree": 1}, "on_each_pair's_order": {"agree": 3, "disagree": 0}, "mean_difference": -13.3, "mean_absolute_difference_as_percent_of_the_mean_size": 67.3, "mean_absolute_difference_in_changes_between_members_as_percent_of_their_mean_size": 14.1}, "ωB97M(2) against ωB97M-V": {"on_each_member's_sign": {"agree": 3, "disagree": 0}, "on_each_pair's_order": {"agree": 3, "disagree": 0}, "mean_difference": 3.97, "mean_absolute_difference_as_percent_of_the_mean_size": 20.1, "mean_absolute_difference_in_changes_between_members_as_percent_of_their_mean_size": 7.5}}}]}